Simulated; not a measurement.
{"formula": "SrZn2Ti2O7", "space_group": "Imm2", "property": "Bader charges", "method": {"name": "r²SCAN, with Bader's analysis of the density", "program": "our DFT code", "known_error": "In our tests on over 100 crystals, our DFT code's and VASP's mean charges of an element differed by 0.01 e in the median, and by about 0.3 e at most, in perchlorates, where our DFT code's match a calculation with all the electrons."}, "notes": ["A Bader charge is not an oxidation state: in a salt it's usually smaller, and in an alloy it also counts how the atoms share the space.", "Our own script averages the atoms' charges, and gives any maximum of the density on a bond between two like atoms of a non-metal or metalloid to those atoms.", "The remaining notes are on the crystal's structure and ground state.", "The gap in r²SCAN is typically 20 to 30% too narrow, by our tests."], "values": {"mean_charges_e": {"Sr": 1.64, "Zn": 1.33, "Ti": 2.28, "O": -1.27}, "mean_basin_volumes_Å3": {"Sr": 16.3, "Zn": 9.8, "Ti": 7.4, "O": 13.6}}, "structure": {"cell": {"a": 3.667, "b": 16.133, "c": 4.933}, "sites": [["Sr", "2a", 0, 0, 0], ["Zn", "4d", 0, 0.2736, 0.4591], ["Ti", "4d", 0, 0.3876, 0.9656], ["O", "2b", 0, 0.5, 0.8488], ["O", "4d", 0, 0.1179, 0.3637], ["O", "4d", 0, 0.2668, 0.8646], ["O", "4d", 0, 0.3928, 0.3286]], "relaxed_in": "r²SCAN", "starting_structure": "a calculated one from the Alexandria database"}, "ground_state": {"method": "r²SCAN", "program": "our DFT code", "energy_above_hull_meV_per_atom": 56, "magnetic_order": "none"}, "run_times": {"this_property": ["Our DFT code, r²SCAN single point with Bader charges (12 atoms, 288 k-points): 30 s on 4 vCPUs (AMD EPYC)."]}}